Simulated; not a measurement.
{"formula": "CsLiPb2Br6", "space_group": "R3", "property": "electric field gradients and quadrupole couplings", "method": {"name": "r²SCAN+rVV10", "program": "dft", "known_error": "In our tests on 74 crystals, 83 quadrupole couplings of various elements lay typically 10% from the measured ones, and within 25% four times in five, though small ones can be far off."}, "notes": ["The gradients are for atoms at rest. Vzz is the tensor's principal value of largest size. A coupling is the size of eQVzz/h, for the isotope's tabulated quadrupole moment Q (Stone, IAEA, INDC(NDS)-0833, 2021). A site's number counts its element's sites in the structure's order.", "Spin–orbit coupling is left out, which can move the gradients at and beside Pb. In our tests it moved some heavy elements' by next to nothing, and Bi's in Bi₂Se₃ by over half.", "We haven't compared a gradient at Pb1 and Pb2 with measurement, so the known error doesn't cover it.", "The remaining notes are on the crystal's structure and ground state.", "Without spin–orbit coupling, the gap in r²SCAN+rVV10 of a halide of Tl or Pb is typically about 10% too narrow.", "With spin–orbit coupling a gap in r²SCAN+rVV10 is usually too narrow, so it needn't be nearer the real one than the gap without."], "caution": "Some of these results are doubtful; see the notes after them.", "structure": {"cell": {"a": 7.672, "c": 20.8}, "sites": [["Cs", "3a", 0, 0, 0], ["Li", "3a", 0, 0, 0.4533], ["Pb", "3a", 0, 0, 0.264], ["Pb", "3a", 0, 0, 0.7861], ["Br", "9b", 0.0014, 0.319, 0.5299], ["Br", "9b", 0.0177, 0.5669, 0.0357]], "relaxed_in": "r²SCAN+rVV10", "starting_structure": "a calculated one from the Alexandria database"}, "values": {"sites": {"Cs": {"Vzz_1e21_V_per_m2": 6.24, "asymmetry": 0.0, "isotope": "133Cs", "quadrupole_coupling_size_MHz": 0.517, "highest_NQR_line_MHz": 0.111}, "Li": {"Vzz_1e21_V_per_m2": 0.0}, "Pb1": {"Vzz_1e21_V_per_m2": 0.72, "asymmetry": 0.0}, "Pb2": {"Vzz_1e21_V_per_m2": -0.85, "asymmetry": 0.0}, "Br1": {"Vzz_1e21_V_per_m2": 12.3, "asymmetry": 0.94, "Vzz_axis": "at 64° to its shortest bond (to Li)", "isotope": "79Br", "quadrupole_coupling_size_MHz": 91.6, "highest_NQR_line_MHz": 52.1}, "Br2": {"Vzz_1e21_V_per_m2": 19.0, "asymmetry": 0.11, "Vzz_axis": "towards a neighbouring Pb", "isotope": "79Br", "quadrupole_coupling_size_MHz": 142, "highest_NQR_line_MHz": 71.2}}}, "ground_state": {"method": "r²SCAN+rVV10", "program": "dft", "energy_above_hull_meV_per_atom": 85, "magnetic_order": "none"}, "notes_on_the_results": {"notes": ["By Löwdin's projections, Br1's p orbital along the axis of Vzz holds 1.72 electrons, and the two across it 1.87 each on average; Br2's p orbital along the axis of Vzz holds 1.68 electrons, and the two across it 1.89 each on average. These counts move charge from anions to cations, so they compare only between sites with like neighbours, and to about 0.03 electron. In our tests such counts followed large changes of a gradient, but not always those of about 10%.", "At Li, Vzz is under 0.005 in size, and is counted as zero.", "Where the asymmetry is near 1, Vzz's sign and axis say little."]}, "run_times": {"this_property": ["r²SCAN+rVV10 single point with electric field gradients (10 atoms, 5×5×5 k-mesh): 55 s on 4 vCPUs (Intel Xeon).", "r²SCAN+rVV10 single point (10 atoms, 5×5×5 k-mesh): 46 s on 4 vCPUs (Intel Xeon).", "Together these used 6.7 vCPU-minutes."]}}